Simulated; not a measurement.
{"material": "Ti₃Ga on 6H-SiC(000-1)", "family": "contacts to silicon carbide", "design": {"semiconductor": "6H-SiC", "face": "(000-1)", "contact": "Ti3Ga"}, "name": "Ti₃Ga on 6H-SiC(000-1)", "semiconductor": "6H-SiC", "semiconductor_face": "(000-1)", "contact": "Ti3Ga", "contact_structure": "relaxed from COD 1523233", "contact_space_group": "P6_3/mmc", "spin": "none, so any magnetic order is left out", "terminating_element": null, "segregated_element": null, "method": "Periodic cells of alternating semiconductor and contact, each with two interfaces and its own orientation of the contact, which takes the strain. The learned potential PET-MAD chose each cell's endings and arrangement. Our DFT code then relaxed all but the semiconductor's middle in r²SCAN (PAW, 480 eV). A barrier joins r²SCAN's Fermi level to the bulk's HSE06 band edges through the electrostatic potential in that middle, with spin–orbit coupling in the valence edge. It is the named face's, and the interface energy is the mean of that face's and the opposite one's. The interface energy is against the bulk semiconductor and the strained contact, whose strain energy is the learned potential's, at the chemical potentials given, which are in the middle of any range that is left free, and against the pure element for any added atoms. That with no reservoir has each cell at the potentials that favour it least, of those that the two crystals allow. A relaxation has settled once its forces are under 0.12 eV/Å and the next step promises under 0.03 eV, or once they are under 0.35 eV/Å and two steps have gained under 0.03 eV.", "check_against_measurements": {"summary": "This method failed its comparison with measurements on such contacts. Against 8 published barriers of cleanly laid or reacted contacts on bare 6H-SiC, it was 0.39 eV off (root mean square), and 0.18 eV too high on average. Seven more, on oxygen-covered 3C-SiC, were 0.71 eV too low. Over all 15, the difference between two contacts was 0.51 eV off, which is worse than the 0.41 eV of predicting none, and had the right sign in only 12 of 23 pairs that differ by 0.2 eV or more. Most compounds, and interface energies, are unchecked. The calculated gaps are 0.11 to 0.14 eV under the measured ones in Hara's thesis (Kyoto University). So these values are this method's, and aren't known to be a real contact's.", "properties": {}}, "notes": ["on this polar face the barrier is rough, as the potential's slope in the semiconductor's middle is followed in a straight line to the face", "every interface is clean and at 0 K; the search lets the outer 3 to 4 Å of each crystal mix, which for a reactive metal can take up most or all of the contact, as that may be only 11 Å thick", "the search is short and can miss the lowest arrangement, and the barriers have no image lowering or band bending", "the k-mesh is shifted to leave out the zone's centre, so states at a band's very edge aren't sampled; a negative barrier means that the Fermi level lies in the band, and its size is rough", "VASP supplied the band edges' small steps from the k-mesh to the true extrema, and the spin–orbit shift", "the search could add or remove outer atoms, so the element that meets the contact needn't be the one that usually ends this face"], "caution": "Some of these results are doubtful; see the notes after them.", "electron_barrier_eV": 0.44, "hole_barrier_eV": 2.47, "hse06_band_gap_eV": 2.91, "interface_energy_J_per_m2": 0.32, "interface_energy_with_no_reservoir_J_per_m2": 0.74, "values_are": "means over the cells", "cells_without_a_result": 0, "barrier_standard_error_eV": 0.19, "barrier_standard_error_is": "from the 0.27 eV by which such a contact's cells usually scatter", "chemical_potentials_against_the_elements_eV": {"Si": -0.36, "C": -0.36, "Ti": -0.24, "Ga": -0.72}, "cells": [{"contact_face": "(10-10)", "contact_strains_percent": [-0.1, -6.2], "area_angstrom2": 49.2, "formula": "C57Ga12Si54Ti40", "electron_barrier_eV": 0.48, "hole_barrier_eV": 2.43, "interface_energy_J_per_m2": 0.81, "rough_electron_barrier_at_the_opposite_face_eV": 0.81, "k_mesh": [6, 4, 1], "largest_force_eV_per_angstrom": 0.062, "relaxation_settled": true, "thickest_mixed_layer_angstrom": 1.5, "contact_atoms": 52, "contact_atoms_over_3.6_angstrom_from_the_semiconductors": 32, "structure_from_the_learned_potential": {"lattice_angstrom": [[4.615, 2.664, 0.0], [-4.615, 7.993, 0.0], [1.196, 1.313, 39.989]], "species": ["Ga", "Ga", "Ti", "Ti", "Ga", "Ti", "Ti", "Ga", "C", "Ti", "Ti", "C", "Ti", "C", "Ti", "Ti", "Ti", "Si", "Si", "Si", "Si", "Si", "Si", "C", "C", "C", "C", "C", "C", "Si", "Si", "Si", "Si", "Si", "Si", "C", "C", "C", "C", "C", "C", "Si", "Si", "Si", "Si", "Si", "Si", "C", "C", "C", "C", "C", "C", "Si", "Si", "Si", "Si", "Si", "Si", "C", "C", "C", "C", "C", "C", "Si", "Si", "Si", "Si", "Si", "Si", "C", "C", "C", "C", "C", "C", "Si", "Si", "Si", "Si", "Si", "Si", "C", "C", "C", "C", "C", "C", "Si", "Si", "Si", "Si", "Si", "Si", "C", "C", "C", "C", "C", "C", "Si", "Si", "Si", "Si", "Si", "Si", "C", "C", "C", "C", "C", "C", "Si", "Si", "Si", "Si", "Si", "Si", "C", "C", "C", "C", "C", "C", "Ti", "Ti", "Ti", "Ti", "Ti", "Ti", "Ga", "Ga", "Ti", "Ti", "Ti", "Ti", "Ga", "Ga", "Ti", "Ti", "Ti", "Ti", "Ti", "Ti", "Ti", "Ti", "Ga", "Ga", "Ti", "Ti", "Ti", "Ti", "Ga", "Ga", "Ti", "Ti", "Ti", "Ti", "Ti", "Ti", "Ti", "Ti"], "cartesian_positions_angstrom": [[2.674, 1.802, -16.102], [0.441, 5.839, -15.875], [-1.911, 4.624, -15.816], [0.321, 0.511, -15.191], [-1.152, 2.611, -14.533], [-0.728, 7.985, -14.412], [1.429, 3.462, -14.385], [-2.94, 6.482, -14.326], [0.369, 1.746, -13.531], [-0.654, 5.411, -13.196], [1.743, 6.554, -12.89], [1.334, 4.582, -12.398], [-2.87, 8.745, -12.378], [-0.262, 7.238, -12.341], [3.26, 3.55, -12.337], [0.147, 9.167, -12.175], [-0.028, 3.168, -12.102], [-0.071, 7.109, -10.461], [-1.573, 4.485, -10.462], [1.508, 4.511, -10.444], [3.068, 1.801, -10.325], [-3.013, 7.103, -10.299], [0.022, 1.663, -10.254], [1.493, 6.258, -9.828], [-0.007, 3.534, -9.817], [0.008, 8.884, -9.774], [3.013, 3.574, -9.757], [-1.511, 6.202, -9.717], [-3.031, 8.86, -9.686], [1.53, 6.234, -7.901], [-0.001, 3.553, -7.902], [0.005, 8.883, -7.873], [3.05, 3.565, -7.858], [-1.523, 6.21, -7.846], [-3.059, 8.875, -7.815], [3.07, 5.345, -7.275], [0.014, 5.321, -7.262], [4.603, 2.671, -7.261], [-3.076, 5.331, -7.255], [1.528, 2.667, -7.247], [-1.521, 7.988, -7.233], [-3.074, 5.331, -5.348], [-1.528, 7.993, -5.337], [-1.54, 2.674, -5.356], [0.009, 5.326, -5.352], [-0.004, 0.002, -5.348], [1.533, 2.667, -5.345], [0.005, 8.886, -4.72], [1.54, 0.887, -4.726], [1.539, 6.22, -4.726], [-1.532, 6.214, -4.726], [3.073, 3.558, -4.729], [-0.002, 3.554, -4.725], [0.0, 8.882, -2.831], [1.538, 0.888, -2.831], [1.538, 6.217, -2.831], [-1.538, 6.217, -2.831], [3.077, 3.553, -2.831], [0.0, 3.553, -2.831], [-1.538, 9.77, -2.204], [0.0, 1.776, -2.204], [0.0, 7.105, -2.204], [-3.077, 7.105, -2.204], [1.538, 4.441, -2.204], [-1.538, 4.441, -2.204], [-1.538, 9.77, -0.317], [0.0, 1.776, -0.317], [0.0, 7.105, -0.317], [-3.077, 7.105, -0.317], [1.538, 4.441, -0.317], [-1.538, 4.441, -0.317], [-3.077, 5.329, 0.307], [-1.538, 7.993, 0.307], [-1.538, 2.664, 0.307], [0.0, 5.329, 0.307], [0.0, 0.0, 0.307], [1.538, 2.664, 0.307], [-3.077, 5.329, 2.2], [-1.538, 7.993, 2.2], [-1.538, 2.664, 2.2], [0.0, 5.329, 2.2], [0.0, 0.0, 2.2], [1.538, 2.664, 2.2], [-1.538, 9.77, 2.831], [0.0, 1.776, 2.831], [0.0, 7.105, 2.831], [-3.077, 7.105, 2.831], [1.538, 4.441, 2.831], [-1.538, 4.441, 2.831], [-1.54, 9.768, 4.713], [0.001, 1.776, 4.712], [-0.0, 7.104, 4.713], [-3.079, 7.103, 4.713], [1.538, 4.44, 4.712], [-1.54, 4.44, 4.712], [-0.002, 8.88, 5.352], [1.537, 0.885, 5.351], [1.538, 6.216, 5.351], [-1.54, 6.216, 5.348], [3.078, 3.552, 5.348], [-0.001, 3.552, 5.348], [-0.003, 3.55, 7.218], [1.538, 6.219, 7.222], [1.538, 0.885, 7.222], [-1.542, 6.215, 7.22], [-0.003, 8.879, 7.224], [3.079, 3.549, 7.218], [1.538, 2.663, 7.848], [-0.002, 5.327, 7.847], [-1.54, 7.989, 7.858], [1.536, 7.992, 7.859], [-0.001, -0.003, 7.859], [-1.539, 2.661, 7.856], [0.031, 5.326, 9.716], [1.554, 2.688, 9.716], [-1.571, 7.972, 9.736], [-3.083, 5.354, 9.738], [-4.59, 7.972, 9.738], [3.062, 5.318, 9.73], [-1.543, 6.211, 10.4], [-3.08, 8.877, 10.4], [0.028, 3.565, 10.397], [3.077, 3.55, 10.411], [-0.001, 8.88, 10.415], [1.539, 6.213, 10.412], [-0.059, 7.115, 11.85], [0.037, 1.806, 11.785], [-1.487, 4.452, 11.791], [-1.559, 9.708, 11.857], [-3.024, 7.128, 12.268], [1.565, 4.454, 12.168], [1.589, 7.145, 13.858], [3.887, 3.144, 13.86], [1.434, 2.043, 14.028], [-0.589, 5.564, 14.03], [0.323, 9.075, 15.024], [2.837, 5.201, 15.035], [-1.977, 7.746, 15.335], [0.508, 3.854, 15.67], [2.777, 2.484, 16.394], [0.456, 6.508, 16.401], [0.411, 1.134, 16.378], [-1.896, 5.132, 16.389], [-3.075, 7.116, 17.882], [-0.739, 3.13, 17.997], [-0.744, 8.459, 17.852], [1.627, 4.5, 18.022], [1.587, 1.794, 18.876], [-0.735, 5.818, 18.894], [3.899, 3.111, 19.045], [1.566, 7.162, 19.074], [-1.884, 7.803, 20.395], [0.423, 3.812, 20.429], [0.425, 9.132, 20.58], [2.732, 5.144, 20.581], [0.434, 1.148, 21.464], [-1.876, 5.153, 21.572], [2.71, 2.463, 21.488], [0.435, 6.482, 21.556], [-0.704, 8.507, 23.105], [1.527, 4.442, 23.05], [-3.013, 7.213, 23.071], [-0.743, 3.087, 23.053]]}, "structure_relaxed_in_r2scan": {"lattice_angstrom": [[4.615, 2.664, 0.0], [-4.615, 7.993, 0.0], [1.269, 1.322, 39.976]], "species": ["Ga", "Ga", "Ti", "Ti", "Ga", "Ti", "Ti", "Ga", "C", "Ti", "Ti", "C", "Ti", "C", "Ti", "Ti", "Ti", "Si", "Si", "Si", "Si", "Si", "Si", "C", "C", "C", "C", "C", "C", "Si", "Si", "Si", "Si", "Si", "Si", "C", "C", "C", "C", "C", "C", "Si", "Si", "Si", "Si", "Si", "Si", "C", "C", "C", "C", "C", "C", "Si", "Si", "Si", "Si", "Si", "Si", "C", "C", "C", "C", "C", "C", "Si", "Si", "Si", "Si", "Si", "Si", "C", "C", "C", "C", "C", "C", "Si", "Si", "Si", "Si", "Si", "Si", "C", "C", "C", "C", "C", "C", "Si", "Si", "Si", "Si", "Si", "Si", "C", "C", "C", "C", "C", "C", "Si", "Si", "Si", "Si", "Si", "Si", "C", "C", "C", "C", "C", "C", "Si", "Si", "Si", "Si", "Si", "Si", "C", "C", "C", "C", "C", "C", "Ti", "Ti", "Ti", "Ti", "Ti", "Ti", "Ga", "Ga", "Ti", "Ti", "Ti", "Ti", "Ga", "Ga", "Ti", "Ti", "Ti", "Ti", "Ti", "Ti", "Ti", "Ti", "Ga", "Ga", "Ti", "Ti", "Ti", "Ti", "Ga", "Ga", "Ti", "Ti", "Ti", "Ti", "Ti", "Ti", "Ti", "Ti"], "cartesian_positions_angstrom": [[2.643, 1.809, -16.088], [0.332, 5.819, -15.944], [-2.045, 4.586, -15.784], [0.305, 0.531, -15.25], [-1.157, 2.657, -14.482], [-0.737, 7.934, -14.445], [1.384, 3.533, -14.44], [-2.984, 6.498, -14.308], [0.367, 1.732, -13.569], [-0.698, 5.363, -13.222], [1.665, 6.6, -12.88], [1.333, 4.614, -12.43], [-2.871, 8.714, -12.438], [-0.416, 7.242, -12.36], [3.234, 3.527, -12.36], [0.105, 9.152, -12.169], [0.034, 3.139, -12.106], [-0.074, 7.107, -10.48], [-1.587, 4.499, -10.492], [1.528, 4.507, -10.466], [3.047, 1.809, -10.331], [-3.002, 7.109, -10.327], [0.058, 1.63, -10.282], [1.493, 6.25, -9.82], [-0.003, 3.529, -9.827], [0.008, 8.889, -9.779], [3.029, 3.576, -9.746], [-1.509, 6.208, -9.709], [-3.02, 8.844, -9.636], [1.529, 6.229, -7.91], [0.002, 3.549, -7.92], [0.009, 8.88, -7.887], [3.06, 3.563, -7.862], [-1.52, 6.21, -7.852], [-3.05, 8.872, -7.797], [3.073, 5.344, -7.271], [0.016, 5.317, -7.254], [4.609, 2.665, -7.245], [-3.072, 5.33, -7.25], [1.532, 2.67, -7.234], [-1.512, 7.985, -7.214], [-3.074, 5.327, -5.356], [-1.525, 7.99, -5.338], [-1.537, 2.673, -5.365], [0.009, 5.322, -5.36], [-0.003, -0.002, -5.349], [1.536, 2.671, -5.347], [0.007, 8.883, -4.71], [1.541, 0.888, -4.718], [1.54, 6.217, -4.72], [-1.532, 6.212, -4.718], [3.078, 3.558, -4.72], [-0.001, 3.552, -4.716], [0.0, 8.882, -2.831], [1.538, 0.888, -2.831], [1.538, 6.217, -2.831], [-1.538, 6.217, -2.831], [3.077, 3.553, -2.831], [0.0, 3.553, -2.831], [-1.538, 9.77, -2.204], [0.0, 1.776, -2.204], [0.0, 7.105, -2.204], [-3.077, 7.105, -2.204], [1.538, 4.441, -2.204], [-1.538, 4.441, -2.204], [-1.538, 9.77, -0.317], [0.0, 1.776, -0.317], [0.0, 7.105, -0.317], [-3.077, 7.105, -0.317], [1.538, 4.441, -0.317], [-1.538, 4.441, -0.317], [-3.077, 5.329, 0.307], [-1.538, 7.993, 0.307], [-1.538, 2.664, 0.307], [0.0, 5.329, 0.307], [0.0, 0.0, 0.307], [1.538, 2.664, 0.307], [-3.077, 5.329, 2.2], [-1.538, 7.993, 2.2], [-1.538, 2.664, 2.2], [0.0, 5.329, 2.2], [0.0, 0.0, 2.2], [1.538, 2.664, 2.2], [-1.538, 9.77, 2.831], [0.0, 1.776, 2.831], [0.0, 7.105, 2.831], [-3.077, 7.105, 2.831], [1.538, 4.441, 2.831], [-1.538, 4.441, 2.831], [-1.542, 9.767, 4.719], [-0.004, 1.774, 4.719], [-0.004, 7.102, 4.719], [-3.081, 7.102, 4.718], [1.535, 4.438, 4.719], [-1.542, 4.438, 4.719], [-0.005, 8.878, 5.347], [1.534, 0.884, 5.348], [1.534, 6.214, 5.348], [-1.544, 6.214, 5.348], [3.072, 3.551, 5.347], [-0.004, 3.55, 5.348], [-0.008, 3.547, 7.237], [1.532, 6.213, 7.236], [1.53, 0.882, 7.237], [-1.548, 6.212, 7.237], [-0.009, 8.876, 7.236], [3.071, 3.548, 7.236], [1.532, 2.658, 7.853], [-0.008, 5.325, 7.853], [-1.545, 7.988, 7.858], [1.528, 7.986, 7.858], [-0.01, -0.006, 7.858], [-1.544, 2.66, 7.862], [0.013, 5.317, 9.738], [1.536, 2.68, 9.738], [-1.582, 7.968, 9.748], [-3.094, 5.341, 9.749], [-4.613, 7.971, 9.749], [3.044, 5.31, 9.758], [-1.561, 6.203, 10.376], [-3.099, 8.867, 10.376], [0.007, 3.556, 10.379], [3.059, 3.542, 10.395], [-0.006, 8.878, 10.401], [1.522, 6.205, 10.395], [-0.076, 7.111, 11.797], [0.012, 1.81, 11.784], [-1.502, 4.432, 11.788], [-1.571, 9.697, 11.803], [-3.031, 7.13, 12.127], [1.535, 4.437, 12.085], [1.534, 7.187, 13.82], [3.892, 3.082, 13.82], [1.447, 1.932, 14.022], [-0.685, 5.641, 14.023], [0.396, 9.124, 15.084], [2.975, 5.285, 14.844], [-1.919, 7.786, 15.419], [0.626, 3.927, 15.567], [2.833, 2.503, 16.399], [0.506, 6.549, 16.395], [0.465, 1.164, 16.35], [-1.843, 5.171, 16.354], [-3.053, 7.139, 17.916], [-0.689, 3.161, 17.931], [-0.709, 8.48, 17.898], [1.67, 4.53, 17.986], [1.613, 1.824, 18.846], [-0.696, 5.834, 18.854], [3.916, 3.152, 19.044], [1.619, 7.167, 19.063], [-1.863, 7.817, 20.384], [0.436, 3.824, 20.378], [0.448, 9.148, 20.575], [2.756, 5.152, 20.581], [0.476, 1.165, 21.45], [-1.856, 5.154, 21.573], [2.739, 2.469, 21.478], [0.447, 6.486, 21.494], [-0.692, 8.493, 23.088], [1.526, 4.472, 23.038], [-2.992, 7.214, 23.038], [-0.724, 3.11, 23.042]]}}, {"contact_face": "(0001)", "contact_strains_percent": [-6.2, -6.2], "area_angstrom2": 24.6, "formula": "C28Ga5Si27Ti20", "electron_barrier_eV": 0.41, "hole_barrier_eV": 2.5, "interface_energy_J_per_m2": -0.16, "rough_electron_barrier_at_the_opposite_face_eV": 0.53, "k_mesh": [6, 6, 1], "largest_force_eV_per_angstrom": 0.093, "relaxation_settled": true, "thickest_mixed_layer_angstrom": 1.1, "contact_atoms": 25, "contact_atoms_over_3.6_angstrom_from_the_semiconductors": 15, "structure_from_the_learned_potential": {"lattice_angstrom": [[4.615, 2.664, 0.0], [-4.615, 2.664, 0.0], [-0.021, 0.004, 38.604]], "species": ["Ti", "Ti", "Ti", "Ga", "C", "Ti", "Ti", "Ti", "Si", "Si", "Si", "C", "C", "C", "Si", "Si", "Si", "C", "C", "C", "Si", "Si", "Si", "C", "C", "C", "Si", "Si", "Si", "C", "C", "C", "Si", "Si", "Si", "C", "C", "C", "Si", "Si", "Si", "C", "C", "C", "Si", "Si", "Si", "C", "C", "C", "Si", "Si", "Si", "C", "C", "C", "Si", "Si", "Si", "C", "C", "C", "Ti", "Ti", "Ti", "Ti", "Ti", "Ga", "Ti", "Ti", "Ga", "Ti", "Ga", "Ti", "Ti", "Ti", "Ti", "Ti", "Ga", "Ti"], "cartesian_positions_angstrom": [[0.86, 4.03, -14.841], [3.057, 2.572, -14.841], [0.696, 1.394, -14.843], [-1.536, 2.667, -14.62], [-0.001, 0.001, -13.436], [-0.069, 3.598, -12.291], [-3.079, 3.472, -12.292], [-1.468, 0.93, -12.291], [3.067, 1.778, -10.352], [0.003, 1.787, -10.352], [1.543, 4.436, -10.35], [-0.001, 3.559, -9.761], [3.08, 3.554, -9.76], [1.535, 0.89, -9.76], [-0.001, 3.556, -7.863], [3.078, 3.555, -7.863], [-3.078, 3.554, -7.862], [1.539, 2.666, -7.258], [-1.538, 2.666, -7.256], [0.0, 5.331, -7.254], [-1.538, 2.665, -5.347], [0.001, 0.001, -5.347], [1.539, 2.665, -5.348], [1.539, 0.889, -4.726], [-1.538, 0.889, -4.726], [0.0, 3.553, -4.725], [1.538, 0.888, -2.831], [-1.538, 0.888, -2.831], [0.0, 3.553, -2.831], [0.0, 1.776, -2.204], [1.538, 4.441, -2.204], [-1.538, 4.441, -2.204], [0.0, 1.776, -0.317], [1.538, 4.441, -0.317], [-1.538, 4.441, -0.317], [-1.538, 2.664, 0.307], [0.0, 0.0, 0.307], [1.538, 2.664, 0.307], [-1.538, 2.664, 2.2], [0.0, 0.0, 2.2], [1.538, 2.664, 2.2], [0.0, 1.776, 2.831], [1.538, 4.441, 2.831], [-1.538, 4.441, 2.831], [-0.0, 1.774, 4.712], [1.538, 4.439, 4.712], [-1.539, 4.439, 4.713], [1.538, 0.886, 5.35], [-1.538, 0.886, 5.35], [0.0, 3.551, 5.349], [-1.539, 0.885, 7.22], [1.537, 0.884, 7.22], [-0.001, 3.55, 7.219], [-1.539, 2.661, 7.852], [-0.001, -0.004, 7.857], [1.537, 2.661, 7.853], [-1.536, 2.661, 9.725], [-4.613, 2.662, 9.731], [1.54, 2.661, 9.724], [-1.535, 0.883, 10.404], [1.537, 0.886, 10.404], [0.003, 3.552, 10.404], [-0.023, 1.821, 11.945], [-1.566, 4.394, 11.938], [-3.022, 1.768, 11.937], [4.626, 2.655, 14.052], [1.55, 2.653, 14.264], [-1.543, 2.667, 14.112], [-3.098, 2.661, 16.469], [-0.769, 1.324, 16.457], [1.517, 2.672, 16.843], [-0.796, 4.02, 16.46], [-1.554, 2.672, 18.96], [0.76, 1.349, 19.025], [0.758, 3.991, 19.025], [3.045, 2.676, 19.024], [-3.07, 2.68, 21.406], [-0.809, 1.358, 21.405], [1.52, 2.672, 21.415], [-0.794, 3.982, 21.407]]}, "structure_relaxed_in_r2scan": {"lattice_angstrom": [[4.615, 2.664, 0.0], [-4.615, 2.664, 0.0], [-0.014, 0.004, 38.596]], "species": ["Ti", "Ti", "Ti", "Ga", "C", "Ti", "Ti", "Ti", "Si", "Si", "Si", "C", "C", "C", "Si", "Si", "Si", "C", "C", "C", "Si", "Si", "Si", "C", "C", "C", "Si", "Si", "Si", "C", "C", "C", "Si", "Si", "Si", "C", "C", "C", "Si", "Si", "Si", "C", "C", "C", "Si", "Si", "Si", "C", "C", "C", "Si", "Si", "Si", "C", "C", "C", "Si", "Si", "Si", "C", "C", "C", "Ti", "Ti", "Ti", "Ti", "Ti", "Ga", "Ti", "Ti", "Ga", "Ti", "Ga", "Ti", "Ti", "Ti", "Ti", "Ti", "Ga", "Ti"], "cartesian_positions_angstrom": [[0.866, 4.02, -14.861], [3.045, 2.564, -14.859], [0.696, 1.4, -14.866], [-1.541, 2.662, -14.641], [-0.003, -0.002, -13.448], [-0.037, 3.58, -12.311], [-3.083, 3.51, -12.31], [-1.496, 0.907, -12.305], [3.063, 1.776, -10.37], [0.007, 1.791, -10.369], [1.546, 4.43, -10.37], [-0.002, 3.56, -9.748], [3.083, 3.553, -9.75], [1.535, 0.885, -9.75], [-0.001, 3.556, -7.867], [3.08, 3.554, -7.868], [-3.078, 3.551, -7.867], [1.539, 2.665, -7.25], [-1.538, 2.665, -7.247], [0.0, 5.33, -7.244], [-1.538, 2.665, -5.35], [0.0, 0.0, -5.349], [1.539, 2.665, -5.351], [1.539, 0.889, -4.72], [-1.538, 0.888, -4.72], [0.0, 3.552, -4.72], [1.538, 0.888, -2.831], [-1.538, 0.888, -2.831], [0.0, 3.553, -2.831], [0.0, 1.776, -2.204], [1.538, 4.441, -2.204], [-1.538, 4.441, -2.204], [0.0, 1.776, -0.317], [1.538, 4.441, -0.317], [-1.538, 4.441, -0.317], [-1.538, 2.664, 0.307], [0.0, 0.0, 0.307], [1.538, 2.664, 0.307], [-1.538, 2.664, 2.2], [0.0, 0.0, 2.2], [1.538, 2.664, 2.2], [0.0, 1.776, 2.831], [1.538, 4.441, 2.831], [-1.538, 4.441, 2.831], [0.0, 1.776, 4.717], [1.539, 4.44, 4.717], [-1.538, 4.44, 4.717], [1.539, 0.888, 5.348], [-1.538, 0.888, 5.348], [0.0, 3.553, 5.348], [-1.538, 0.887, 7.234], [1.538, 0.888, 7.234], [0.0, 3.552, 7.234], [-1.538, 2.664, 7.857], [0.0, -0.0, 7.86], [1.539, 2.664, 7.858], [-1.537, 2.664, 9.744], [-4.614, 2.664, 9.749], [1.539, 2.664, 9.745], [-1.537, 0.886, 10.396], [1.537, 0.888, 10.396], [0.001, 3.553, 10.396], [-0.032, 1.818, 11.924], [-1.556, 4.392, 11.92], [-3.022, 1.784, 11.92], [4.622, 2.658, 14.055], [1.558, 2.666, 14.182], [-1.54, 2.667, 14.118], [-3.079, 2.664, 16.519], [-0.786, 1.331, 16.506], [1.513, 2.67, 16.785], [-0.794, 4.014, 16.521], [-1.555, 2.667, 18.944], [0.761, 1.346, 19.002], [0.76, 3.988, 19.006], [3.022, 2.668, 19.005], [-3.056, 2.68, 21.386], [-0.821, 1.366, 21.376], [1.516, 2.669, 21.372], [-0.803, 3.964, 21.38]]}}], "notes_on_the_results": {"notes": ["a negative interface energy may mean that the two crystals gain by reacting, or may come from where a free chemical potential was put in its range. The barrier is that of the arrangements found, and another search could give a different one", "the search could add or remove atoms at the chemical potentials given, as if from a reservoir, and the interface energy includes what that gained; had the two crystals been their only source, with pure elements left over, the same cells would give 0.74 J/m², or less if those elements reacted in turn"]}, "run_times": ["structure search with the learned potential PET-MAD, 2 runs (80 to 163 atoms): 522 to 714 s each on 16 vCPUs (AMD EPYC).", "r²SCAN relaxation in our DFT code, 2 runs (80 to 163 atoms): 114 to 252 s each on 16 vCPUs (AMD EPYC, Intel Xeon).", "r²SCAN single point in our DFT code (163 atoms): 1,313 s on 16 vCPUs (AMD EPYC).", "r²SCAN single point in our DFT code (80 atoms): 108 s on 16 vCPUs (Intel Xeon)."]}